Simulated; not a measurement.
{"formula": "BaGdCuTeSe2", "space_group": "Cmcm", "property": "altermagnetism and spin splitting", "method": {"name": "r²SCAN+rVV10", "program": "dft", "known_error": "Its classing of a given order agreed with a second analysis for all 137 antiferromagnets in our tests, so it is as sure as the calculated order and structure."}, "notes": ["The values leave out spin–orbit coupling.", "The remaining notes are on the crystal's structure and ground state.", "Without spin–orbit coupling, a narrow gap in r²SCAN+rVV10 of a compound of Sb, Te, Hg or Tl can be too wide as well as too narrow.", "r²SCAN+rVV10 can choose the wrong magnetic order, or give one to a crystal that really has none."], "caution": "Some of these results are doubtful; see the notes after them.", "values": {"is_altermagnet": false, "largest_spin_moment_within_a_sphere_μB": 6.99, "best_other_order_less_best_altermagnet_meV_per_magnetic_atom": -0.3}, "structure": {"cell": {"a": 4.234, "b": 14.369, "c": 11.212}, "sites": [["Ba", "4c", 0, 0.2319, 0.25], ["Gd", "4a", 0, 0, 0], ["Cu", "4c", 0, 0.5288, 0.25], ["Te", "4c", 0, 0.9192, 0.25], ["Se", "8f", 0, 0.3725, 0.5701]], "relaxed_in": "r²SCAN+rVV10", "starting_structure": "a calculated one from the Open Quantum Materials Database"}, "ground_state": {"method": "r²SCAN+rVV10", "program": "dft", "energy_above_hull_meV_per_atom": 31, "magnetic_order": "antiferromagnetic"}, "notes_on_the_results": {"notes": ["In the calculated order, spins are opposed in all of the Gd–Gd pairs at 4.23 Å and in all at 5.61 Å. The real crystal's pattern can be another.", "It isn't an altermagnet, since a translation takes one spin's atoms to the other's, which makes the two spins' bands the same at every k-point. Of the orders that were searched, the best altermagnet lies within 0.5 meV per Gd of it, which is too close to rank. That compares the best order of each sort on the structure and k-points of the search's rougher runs, and so leaves out what each gains by relaxing."]}}